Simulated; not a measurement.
{"formula": "Cu2GeS3", "space_group": "Cc", "property": "the elastic constants, and the bulk, shear and Young's moduli", "method": {"name": "small strains, starting from the crystal as relaxed in revPBE", "program": "our DFT code", "run_in": "revPBE", "as_run": ["Our DFT code strained the relaxed crystal, in revPBE."], "in_general": "The cell is strained slightly along each independent direction, its atoms are relaxed, and the elastic constants are read from the stresses, in the ground state's own method and magnetic order. The moduli are Hill's means for a dense polycrystal at 0 K. They say how a perfect crystal gives at first, and nothing of when it yields or breaks. Our DFT code, VASP or ABINIT gives the forces and stresses, and our own scripts fit the constants to them. Outside our DFT code they also relax the atoms, and they correct VASP's stress for its cutoff."}, "notes": ["Our DFT code strained the relaxed crystal, in revPBE."], "values": {"bulk_modulus_in_GPa": 65, "shear_modulus_in_GPa": 32, "Young's_modulus_in_GPa": 83}, "structure": {"cell": {"a": 6.549, "b": 11.42, "c": 6.592, "beta": 109.16}, "sites": [["Cu", "4a", 0, 0.084, 0], ["Cu", "4a", 0.0079, 0.2514, 0.4995], ["Ge", "4a", 0.0216, 0.4124, 0.0183], ["S", "4a", 0.3814, 0.0831, 0.1319], ["S", "4a", 0.3841, 0.2478, 0.6277], ["S", "4a", 0.3869, 0.4152, 0.126]], "relaxed_in": "revPBE", "starting_structure": "a calculated one from the Materials Project"}, "notes_on_the_results": {"notes": ["Elastic constants in GPa (atoms relaxed under strains of about 1%, x along a and y in the plane of a and b): C₁₁ = 120, C₁₂ = 42.1, C₁₃ = 34.8, C₂₂ = 120, C₂₃ = 36.3, C₃₃ = 117, C₄₄ = 26.7, C₅₅ = 27.2, C₆₆ = 37.0, C₁₅ = 11.2, C₂₅ = −11.3, C₃₅ = 0.5, C₄₆ = −10.2.", "A polycrystal, by Hill's mean: bulk modulus 64.8 GPa, shear modulus 32.2 GPa, Young's modulus 82.9 GPa, Poisson's ratio 0.29."]}, "run_times": {"this_calculation": ["Our DFT code, revPBE relaxation in a fixed cell for the elastic constants, 8 runs (12 atoms, 11×11×11 k-mesh): from 2.4 min (6 steps) to 5.4 min (5 steps) on 16 vCPUs, summing to 31 min."]}}